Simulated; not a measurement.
{"formula": "TlAcMnSe3", "space_group": "P2_1/m", "property": "Bader charges", "method": {"name": "r²SCAN+rVV10, with Bader's analysis of the density", "program": "our DFT code", "known_error": "In our tests on over 100 crystals, our DFT code's and VASP's mean charges of an element differed by 0.01 e in the median, and by about 0.3 e at most, in perchlorates, where our DFT code's match a calculation with all the electrons."}, "notes": ["Sites are numbered by element in the order of the structure's list, and are given only where an element's atoms differ by 0.05 e or more.", "A Bader charge is not an oxidation state: in a salt it's usually smaller, and in an alloy it also counts how the atoms share the space.", "Our own script averages the atoms' charges, and gives any maximum of the density on a bond between two like atoms of a non-metal or metalloid to those atoms.", "The values leave out spin–orbit coupling.", "The remaining notes are on the crystal's structure and ground state.", "Without a U, the gap in r²SCAN+rVV10 of a compound with moments on an open d shell can be several times too narrow.", "r²SCAN+rVV10 can choose the wrong magnetic order, or give one to a crystal that really has none."], "structure": {"cell": {"a": 9.241, "b": 4.423, "c": 9.525, "beta": 98.67}, "sites": [["Tl", "2e", 0.1712, 0.25, 0.2024], ["Mn", "2e", 0.0774, 0.25, 0.593], ["Ac", "2e", 0.6557, 0.25, 0.1633], ["Se", "2e", 0.1141, 0.25, 0.8584], ["Se", "2e", 0.5761, 0.25, 0.8377], ["Se", "2e", 0.813, 0.25, 0.4872]], "relaxed_in": "r²SCAN+rVV10", "starting_structure": "a calculated one from the Alexandria database"}, "values": {"mean_charges_e": {"Tl": 0.58, "Mn": 1.03, "Ac": 1.99, "Se": -1.2}, "charges_of_unlike_sites_e": {"Se1": -1.19, "Se2": -1.27, "Se3": -1.15}, "mean_basin_volumes_Å3": {"Tl": 31.6, "Mn": 14.5, "Ac": 26.2, "Se": 37.4}}, "ground_state": {"method": "r²SCAN+rVV10", "program": "our DFT code", "energy_above_hull_meV_per_atom": 75, "magnetic_order": "antiferromagnetic"}, "notes_on_the_results": {"notes": ["The basins leave out 4% of the cell, where the density is under 0.001 electrons per bohr³."]}, "run_times": {"this_property": ["Our DFT code, r²SCAN+rVV10 single point with Bader charges (12 atoms, 100 k-points, spin-polarised): 1.9 min on 16 vCPUs (Intel Xeon)."]}}